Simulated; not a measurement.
{"material": "amorphous SiO₂/largely crystalline HfO₂ with an oxide layer of 75% Ti and 25% Dy", "family": "dipole layers between amorphous silica and largely crystalline hafnia", "design": {"dopant": "Dy", "codopant": "Ti", "share": 75}, "added_cations_1e14_per_cm2": {"Dy": 1.81, "Ti": 5.44}, "method": "Learned potentials made this structure. NEP89 quenched the two films, and PET-MAD relaxed them, and then, with every mass set to 25 u, melted the middle of the stack at 5000 K, held it at 3200 K for 4.5 ps, cooled it to 1400 K in 9 ps and then to 100 K, and relaxed it. r²SCAN in our DFT code at 500 eV (PAW, Γ point, dipole correction) then relaxed it for up to 12 steps, towards 0.12 eV/Å. Atoms tagged 0 stayed where the potentials put them, and those tagged 2 moved as one body. The undoped stacks' and crystalline oxides' values were calculated beforehand in our DFT code, with the same PAW files. A threshold shift is the vacuum step of a blank, which is the same stack with a layer of HfO₂, less this stack's. The learned potential is poor for open 4f shells, so it melted Y in place of Dy, and only the DFT relaxation tells the two apart. There Dy is trivalent, with its 4f electrons held in the core, so their levels are left out of the gap.", "check_against_measurements": "This method missed its check: for six elements, differences between mean shifts were 0.32 V off, where 0.25 was allowed and predicting no change gives 0.44. That supports a large change's direction, and not its size. The other quantities are unchecked. Measured with Dy alone, in other stacks: about −0.25 V from a 1 nm cap, of which an unknown share reached the interface (Van Elshocht et al., Journal of Vacuum Science and Technology B 27, 209, 2009). Measured with Ti alone, in other stacks: about +0.25 V for 1 nm of its oxide (Maeng et al., Applied Physics Letters 96, 082905, 2010).", "limits": "There is no silicon channel, gate metal or fixed charge, and the layer was put at the interface by hand. The potentials have no explicit long-range electrostatics. PET-MAD's energies favour large dipoles more than r²SCAN's do, so it probably exaggerates differences between layers. The slab's free faces can set its gap. The melt's height is fixed by an assumed volume for each oxide, which the added thickness mostly repeats.", "note": "This is one small glass. Its step scatters from glass to glass by 0.6 to 1.2 V, depending on the layer, so only the mean of many is a prediction. A state's shares are as our DFT code divides it among the atoms, and another division would give other shares.", "caution": "Some of these results are doubtful; see the notes after them.", "zero_of_the_shifts": "The blank only adds HfO₂ to HfO₂, which should shift nothing, yet its vacuum step lies 0.26 ± 0.05 V from that of the stack with no layer, for an unknown cause. So the zero of these shifts is unsure by about that much, and those from the blank were mostly more negative than the measured ones. This layer's mean shift is negative from the blank and positive from the stack with no layer, so the calculation doesn't show which way it moves a threshold.", "threshold_shift_of_all_cells_V": {"mean": -0.011, "standard_error": 0.064, "cells": 127, "mean_from_the_stack_with_no_layer": 0.257}, "r2SCAN": {"vacuum_step_hafnia_less_silica_eV": -1.771, "slab_gap_eV": 3.171, "highest_filled_state_shares": {"O": 0.94, "Si": 0.03, "Hf": 0.01, "Ti": 0.01, "Dy": 0.01}, "lowest_empty_state_shares": {"O": 0.21, "Si": 0.01, "Hf": 0.02, "Ti": 0.76, "Dy": 0.0}, "threshold_shift_V": 0.764, "largest_force_left_eV_per_angstrom": 0.09, "dopants": {"Dy": {"effective_coordination_number": 6.4, "oxygen_bond_angstrom": 2.293, "share_of_its_oxygens_on_Si": 0.54, "share_of_its_oxygens_on_Hf": 0.54}, "Ti": {"effective_coordination_number": 4.54, "oxygen_bond_angstrom": 1.898, "share_of_its_oxygens_on_Si": 0.52, "share_of_its_oxygens_on_Hf": 0.39}}, "Si_O_Si_bridges": 39, "oxygens_on_one_Si": 18, "O_O_bonds": 0}, "structure_from_the_learned_potentials": {"cell_angstrom": [10.5, 10.5, 29.0], "elements": "O Si O Si O O O O O O Si O Si O O O O Si O Si O O O Si O O Si O O O O Si Si Si O O Si O Si O O O O O O O Si Si Si O Si O Si Si O Si O O O O Si O Si Si O O O O O O Si O O Hf O O Hf Hf Hf Hf O Hf O O Hf O Hf Hf Hf Hf O Hf O O O Hf O O Hf Hf O O O O O O O O O O O Hf Hf O O O O O Hf O Hf Hf O Hf Hf O O O Hf O O O O O O O Hf O O O O O O O Ti Ti O Dy O O O O O O Dy Ti O Ti O Ti O O O O O Ti O", "tags": "01110011101001001010010001100110000011100011000111010000011110111111101121121222211212222111122112211222212212121121222121121112222112111112121111111111111111111111111", "positions_angstrom": [[3.092, 1.121, 7.619], [8.757, 9.67, 10.16], [5.273, 5.817, 9.93], [5.358, 7.466, 13.782], [2.183, 6.984, 5.827], [3.866, 6.94, 7.868], [1.649, 2.268, 9.569], [9.781, 8.602, 9.443], [4.092, 2.579, 10.439], [9.058, 6.115, 8.537], [2.535, 2.53, 10.914], [5.565, 9.463, 7.46], [1.804, 0.98, 8.584], [0.38, 6.607, 10.63], [3.583, 2.873, 5.805], [0.832, 9.074, 6.466], [8.947, 0.71, 9.674], [8.568, 6.41, 7.026], [2.05, 10.156, 9.51], [7.041, 9.083, 8.022], [3.903, 4.361, 8.102], [0.963, 9.359, 12.169], [1.005, 6.893, 8.139], [4.42, 4.039, 6.587], [9.868, 6.897, 6.137], [5.698, 7.099, 12.219], [5.296, 1.506, 10.689], [9.535, 0.22, 5.458], [8.294, 2.97, 8.087], [2.792, 7.989, 11.224], [4.538, 0.05, 10.881], [8.001, 0.454, 5.991], [0.483, 0.132, 6.193], [3.167, 1.306, 6.014], [6.786, 10.088, 5.253], [8.024, 4.979, 6.404], [10.405, 5.818, 16.158], [4.46, 4.799, 12.337], [7.371, 3.206, 11.991], [7.524, 7.674, 7.268], [7.779, 2.079, 5.812], [0.487, 0.898, 7.639], [7.294, 9.098, 9.632], [10.017, 9.248, 14.339], [7.997, 10.326, 7.52], [5.934, 3.531, 6.794], [3.774, 6.914, 6.224], [8.0, 2.022, 9.416], [1.944, 6.572, 11.1], [2.354, 1.145, 11.809], [7.532, 3.424, 6.736], [2.068, 3.665, 11.941], [3.947, 5.738, 8.975], [5.308, 9.598, 5.863], [4.627, 8.132, 5.512], [0.841, 7.464, 6.615], [4.285, 0.281, 5.446], [6.41, 1.553, 9.472], [7.87, 8.329, 16.307], [8.927, 9.744, 11.796], [10.158, 10.048, 12.84], [4.343, 5.45, 5.76], [10.257, 7.046, 9.212], [5.608, 5.648, 11.518], [8.315, 2.937, 10.706], [1.873, 6.065, 12.646], [0.248, 4.278, 16.517], [2.714, 5.678, 10.007], [0.04, 1.071, 13.286], [1.712, 0.873, 5.381], [7.638, 6.768, 15.774], [6.143, 2.104, 11.964], [3.666, 3.116, 21.741], [6.308, 8.378, 17.876], [4.928, 1.443, 19.355], [8.867, 8.362, 23.695], [3.258, 6.634, 16.135], [10.164, 3.111, 23.323], [2.252, 8.364, 22.222], [4.916, 3.112, 23.325], [6.387, 10.112, 21.933], [6.122, 1.61, 17.652], [8.15, 3.021, 13.383], [8.916, 6.611, 21.738], [8.862, 9.961, 19.414], [8.866, 1.364, 23.695], [10.163, 6.611, 23.323], [10.165, 10.11, 23.324], [7.5, 1.362, 22.22], [1.035, 4.561, 18.386], [2.843, 8.359, 20.018], [3.712, 3.054, 19.538], [4.849, 9.722, 18.07], [8.916, 10.11, 21.738], [3.618, 8.364, 23.699], [6.223, 4.897, 18.562], [9.968, 10.174, 17.736], [3.617, 4.868, 23.699], [2.251, 4.865, 22.224], [3.589, 6.485, 19.682], [4.89, 3.559, 17.696], [0.808, 4.862, 23.746], [3.617, 1.365, 23.698], [8.867, 4.863, 23.696], [1.138, 6.614, 21.934], [10.247, 6.389, 17.73], [8.917, 3.112, 21.737], [6.06, 8.361, 23.743], [2.465, 1.452, 20.157], [6.389, 3.111, 21.934], [7.316, 3.138, 18.434], [4.915, 10.111, 23.324], [0.802, 1.272, 17.38], [7.658, 8.249, 19.593], [6.059, 1.361, 23.746], [7.157, 6.162, 17.225], [1.138, 3.112, 21.936], [1.138, 10.114, 21.935], [7.502, 4.862, 22.22], [3.384, 4.645, 15.425], [2.25, 1.363, 22.224], [9.289, 6.754, 19.599], [10.163, 8.425, 19.891], [7.5, 8.362, 22.22], [3.442, 10.278, 19.452], [2.348, 4.746, 20.09], [8.212, 1.298, 20.108], [3.666, 10.113, 21.74], [4.914, 6.611, 23.323], [6.387, 6.611, 21.933], [3.667, 6.614, 21.739], [7.694, 5.054, 20.026], [9.719, 1.264, 15.929], [0.809, 8.362, 23.747], [2.643, 10.27, 14.01], [5.392, 6.913, 18.995], [8.862, 3.201, 19.688], [2.264, 0.052, 17.9], [10.184, 4.897, 19.828], [0.809, 1.361, 23.747], [2.449, 8.416, 15.864], [6.059, 4.86, 23.745], [4.848, 4.716, 19.993], [6.573, 6.665, 14.59], [3.378, 2.866, 16.038], [2.791, 9.861, 11.102], [10.472, 2.603, 18.679], [1.683, 8.054, 13.863], [3.866, 6.775, 14.101], [2.392, 3.011, 17.833], [3.201, 2.736, 14.014], [7.113, 2.47, 16.02], [9.035, 6.1, 15.334], [6.912, 4.75, 11.776], [4.058, 9.803, 15.782], [1.903, 1.328, 13.742], [1.824, 1.745, 15.691], [3.038, 4.605, 13.335], [4.922, 7.674, 16.534], [9.007, 9.937, 15.854], [7.785, 0.184, 14.816], [2.586, 5.997, 17.947], [5.24, 9.006, 14.135], [7.326, 10.369, 17.898], [1.142, 6.402, 15.317], [8.299, 1.968, 14.879], [4.599, 1.462, 16.247]]}, "structure_after_r2SCAN": {"cell_angstrom": [10.5, 10.5, 29.0], "elements": "O Si O Si O O O O O O Si O Si O O O O Si O Si O O O Si O O Si O O O O Si Si Si O O Si O Si O O O O O O O Si Si Si O Si O Si Si O Si O O O O Si O Si Si O O O O O O Si O O Hf O O Hf Hf Hf Hf O Hf O O Hf O Hf Hf Hf Hf O Hf O O O Hf O O Hf Hf O O O O O O O O O O O Hf Hf O O O O O Hf O Hf Hf O Hf Hf O O O Hf O O O O O O O Hf O O O O O O O Ti Ti O Dy O O O O O O Dy Ti O Ti O Ti O O O O O Ti O", "tags": "01110011101001001010010001100110000011100011000111010000011110111111101121121222211212222111122112211222212212121121222121121112222112111112121111111111111111111111111", "positions_angstrom": [[3.092, 1.121, 7.619], [8.742, 9.667, 10.144], [5.281, 5.799, 9.901], [5.303, 7.444, 13.71], [2.183, 6.984, 5.827], [3.866, 6.94, 7.868], [1.642, 2.289, 9.53], [9.77, 8.603, 9.429], [4.095, 2.559, 10.414], [9.058, 6.115, 8.537], [2.537, 2.513, 10.864], [5.565, 9.463, 7.46], [1.804, 0.98, 8.584], [0.357, 6.593, 10.618], [3.583, 2.873, 5.805], [0.832, 9.074, 6.466], [8.953, 0.705, 9.664], [8.568, 6.41, 7.026], [2.064, 10.155, 9.501], [7.041, 9.083, 8.022], [3.903, 4.361, 8.102], [0.897, 9.357, 12.067], [1.005, 6.893, 8.139], [4.42, 4.039, 6.587], [9.868, 6.897, 6.137], [5.657, 7.098, 12.15], [5.309, 1.496, 10.681], [9.535, 0.22, 5.458], [8.294, 2.97, 8.087], [2.75, 7.956, 11.262], [4.547, 0.049, 10.89], [8.001, 0.454, 5.991], [0.483, 0.132, 6.193], [3.167, 1.306, 6.014], [6.786, 10.088, 5.253], [8.024, 4.979, 6.404], [10.32, 5.68, 15.963], [4.449, 4.775, 12.28], [7.38, 3.21, 11.972], [7.524, 7.674, 7.268], [7.779, 2.079, 5.812], [0.487, 0.898, 7.639], [7.277, 9.101, 9.627], [9.999, 9.189, 14.264], [7.997, 10.326, 7.52], [5.934, 3.531, 6.794], [3.774, 6.914, 6.224], [8.01, 2.02, 9.412], [1.92, 6.542, 11.07], [2.323, 1.12, 11.723], [7.532, 3.424, 6.736], [2.049, 3.61, 11.913], [3.947, 5.738, 8.975], [5.308, 9.598, 5.863], [4.627, 8.132, 5.512], [0.841, 7.464, 6.615], [4.285, 0.281, 5.446], [6.42, 1.547, 9.465], [7.842, 8.179, 16.155], [8.86, 9.736, 11.779], [10.116, 10.023, 12.786], [4.343, 5.45, 5.76], [10.249, 7.05, 9.201], [5.604, 5.632, 11.487], [8.336, 2.937, 10.699], [1.836, 5.986, 12.594], [0.199, 4.147, 16.306], [2.706, 5.657, 9.992], [0.022, 1.036, 13.242], [1.712, 0.873, 5.381], [7.587, 6.631, 15.624], [6.151, 2.111, 11.948], [3.551, 2.965, 21.538], [6.257, 8.238, 17.692], [4.857, 1.361, 19.227], [8.752, 8.211, 23.493], [3.106, 6.581, 15.988], [10.049, 2.96, 23.121], [2.137, 8.213, 22.02], [4.801, 2.961, 23.122], [6.272, 9.961, 21.73], [6.053, 1.39, 17.512], [8.161, 3.019, 13.361], [8.801, 6.46, 21.535], [8.814, 9.811, 19.235], [8.751, 1.213, 23.492], [10.048, 6.46, 23.12], [10.05, 9.96, 23.122], [7.386, 1.211, 22.017], [0.92, 4.43, 18.208], [2.788, 8.234, 19.806], [3.601, 2.926, 19.352], [4.92, 9.723, 17.924], [8.801, 9.96, 21.535], [3.503, 8.214, 23.496], [6.105, 4.752, 18.37], [10.0, 10.035, 17.616], [3.502, 4.717, 23.497], [2.136, 4.714, 22.021], [3.507, 6.353, 19.482], [4.746, 3.46, 17.478], [0.693, 4.711, 23.543], [3.502, 1.214, 23.495], [8.752, 4.712, 23.493], [1.024, 6.463, 21.732], [10.122, 6.228, 17.538], [8.802, 2.961, 21.534], [5.945, 8.21, 23.541], [2.348, 1.289, 19.941], [6.274, 2.96, 21.732], [7.149, 2.975, 18.314], [4.8, 9.96, 23.122], [0.796, 1.158, 17.242], [7.551, 8.135, 19.422], [5.944, 1.21, 23.543], [7.092, 6.042, 17.081], [1.023, 2.961, 21.733], [1.023, 9.963, 21.733], [7.387, 4.711, 22.017], [3.271, 4.594, 15.281], [2.136, 1.212, 22.021], [9.146, 6.583, 19.396], [10.056, 8.234, 19.706], [7.386, 8.211, 22.018], [3.405, 10.154, 19.266], [2.238, 4.607, 19.9], [8.114, 1.141, 19.908], [3.551, 9.962, 21.537], [4.8, 6.46, 23.121], [6.272, 6.46, 21.73], [3.552, 6.464, 21.537], [7.585, 4.911, 19.83], [9.684, 1.163, 15.852], [0.694, 8.211, 23.545], [2.646, 10.184, 13.835], [5.315, 6.777, 18.824], [8.747, 3.05, 19.492], [2.316, -0.066, 17.66], [10.07, 4.758, 19.652], [0.694, 1.21, 23.545], [2.309, 8.362, 15.726], [5.944, 4.71, 23.543], [4.75, 4.578, 19.809], [6.46, 6.551, 14.502], [3.369, 2.79, 15.902], [2.806, 9.848, 11.096], [10.364, 2.488, 18.487], [1.616, 8.002, 13.706], [3.8, 6.783, 14.004], [2.285, 2.883, 17.678], [3.24, 2.641, 13.928], [7.053, 2.326, 15.929], [8.938, 5.909, 15.143], [6.918, 4.754, 11.757], [3.95, 9.715, 15.682], [1.9, 1.262, 13.645], [1.805, 1.646, 15.556], [3.015, 4.557, 13.262], [4.767, 7.607, 16.456], [8.965, 9.847, 15.767], [7.798, 0.105, 14.662], [2.473, 5.882, 17.786], [5.259, 8.974, 14.112], [7.378, 10.222, 17.642], [1.039, 6.337, 15.162], [8.272, 1.886, 14.798], [4.55, 1.343, 16.114]]}, "notes_on_the_results": {"known_limit": "Where our DFT code holds a lanthanide's 4f shell in the core, it uses pslibrary's PAW files with an added f projector. That projector was set by agreement with VASP, so a repeat in VASP isn't wholly independent. "}, "run_times": ["melt and quench of 2 cells with the learned potential PET-MAD, 64 runs (167 atoms): 2,048 to 5,146 s each on 4 vCPUs (AMD EPYC, Intel Xeon).", "r²SCAN relaxation in our DFT code, 127 runs (167 atoms): 100 to 1,174 s each on 16 vCPUs (AMD EPYC, Intel Xeon).", "HSE06 single point in our DFT code, 4 runs (167 atoms): 507 to 1,115 s each on 16 vCPUs (AMD EPYC, Intel Xeon)."]}